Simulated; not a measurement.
{"material": "amorphous SiO₂/largely crystalline HfO₂ with an oxide layer of 50% Ge and 50% Lu, at 10.9×10¹⁴ cations/cm²", "family": "thinner and thicker dipole layers between amorphous silica and largely crystalline hafnia", "design": {"dopant": "Ge", "codopant": "Lu", "share": 50, "cations": 12}, "added_cations_1e14_per_cm2": {"Ge": 5.44, "Lu": 5.44}, "method": "Learned potentials made this structure. NEP89 quenched the two films, and PET-MAD relaxed them, and then, with every mass set to 25 u, melted the middle of the stack at 5000 K, held it at 3200 K for 4.5 ps, cooled it to 1400 K in 9 ps and then to 100 K, and relaxed it. r²SCAN at 500 eV (PAW, Γ point, dipole correction) then relaxed it for up to 12 steps, towards 0.12 eV/Å. Atoms tagged 0 stayed where the potentials put them, and those tagged 2 moved as one body. The undoped stacks' and crystalline oxides' values were calculated beforehand in the DFT code, with the same PAW files. A threshold shift is the vacuum step of a blank, which is the same stack with a layer of HfO₂, less this stack's. The blank's layer has as many cations as this one. What HSE06 adds to the blank is taken from a blank with eight. No cell was tested for whether bonds still join the silica to the hafnia.", "check_against_measurements": "At this dose the method failed its check. With La, Al and Y, mean shifts from the blank were 0.37 V off, where predicting no shift gives 0.29, though the three came out in the measured order. From the stack with no layer, which wasn't the check's zero, they were 0.20 V off. The measured values were interpolated or scaled from other doses, and the other elements and quantities are unchecked at this one. No measured shift was compared for Ge. No measured shift was compared for Lu.", "limits": "There is no silicon channel, gate metal or fixed charge, and the layer was put at the interface by hand. The potentials have no explicit long-range electrostatics. PET-MAD's energies favour large dipoles more than r²SCAN's do, so it probably exaggerates differences between layers. The slab's free faces can set its gap. The melt's height is fixed by an assumed volume for each oxide, which the added thickness mostly repeats.", "note": "This is one small glass. Its step scatters from glass to glass by 0.6 to 1.2 V, depending on the layer, so only the mean of many is a prediction. A state's shares are as the DFT code divides it among the atoms, and another division would give other shares.", "zero_of_the_shifts": "The blank only adds HfO₂ to HfO₂, which should shift nothing, yet its vacuum step lies 0.41 ± 0.05 V from that of the stack with no layer, for an unknown cause. So the zero of these shifts is unsure by about that much, and those from the blank were mostly more negative than the measured ones. This layer's mean shift is negative from the blank and positive from the stack with no layer, so the calculation doesn't show which way it moves a threshold.", "threshold_shift_of_all_cells_V": {"mean": -0.181, "standard_error": 0.082, "cells": 127, "mean_from_the_stack_with_no_layer": 0.219}, "r2SCAN": {"vacuum_step_hafnia_less_silica_eV": -1.849, "slab_gap_eV": 4.164, "highest_filled_state_shares": {"Si": 0.04, "O": 0.85, "Hf": 0.0, "Ge": 0.0, "Lu": 0.12}, "lowest_empty_state_shares": {"Si": 0.0, "O": 0.4, "Hf": 0.59, "Ge": 0.0, "Lu": 0.01}, "threshold_shift_V": 0.395, "largest_force_left_eV_per_angstrom": 0.099, "dopants": {"Ge": {"effective_coordination_number": 4.05, "oxygen_bond_angstrom": 1.763, "share_of_its_oxygens_on_Si": 0.3, "share_of_its_oxygens_on_Hf": 0.48}, "Lu": {"effective_coordination_number": 5.73, "oxygen_bond_angstrom": 2.249, "share_of_its_oxygens_on_Si": 0.44, "share_of_its_oxygens_on_Hf": 0.44}}, "Si_O_Si_bridges": 40, "oxygens_on_one_Si": 16, "O_O_bonds": 0}, "structure_from_the_learned_potentials": {"cell_angstrom": [10.5, 10.5, 30.0], "elements": "Si O O O O Si O Si O O O O O O O O Si O O O O Si Si O Si Si Si Si O O O O O O O O O Si O O O Si Si O O O Si O Si Si Si Si O O Si O O O O O O O Si Si O O Si Si O Si O O O O O O O Hf O O O O O O Hf Hf Hf Hf Hf Hf Hf O O Hf Hf Hf Hf Hf Hf Hf Hf Hf Hf O O O O O Hf O O O Hf O O Hf O O O O O O O O O O O O O Hf O O Hf O O O O O Hf O O O O O O O O O O Ge O O O Lu O Ge Lu O Ge O Lu Lu O Ge O O Lu O O Ge O O Lu O O Ge O", "tags": "000001100110010111111111100010001000000110111110011101001001010011111110221112121112121112222121111112212212211121221112221222122211222211122112111111111111111111111111111111111", "positions_angstrom": [[9.438, 1.567, 7.167], [3.667, 6.087, 7.326], [10.252, 8.343, 5.546], [7.912, 2.169, 7.32], [0.241, 3.894, 8.448], [1.258, 5.119, 12.162], [6.661, 8.195, 14.158], [0.986, 3.529, 7.075], [6.335, 0.138, 7.081], [6.792, 5.665, 11.352], [6.876, 1.66, 14.0], [3.45, 8.221, 8.85], [4.907, 9.695, 5.19], [1.453, 2.633, 15.013], [9.073, 8.654, 8.046], [1.938, 6.998, 18.426], [0.093, 2.788, 14.085], [5.019, 2.939, 11.319], [1.1, 5.29, 10.532], [4.013, 8.25, 14.025], [2.771, 4.76, 12.605], [6.293, 7.014, 10.619], [8.148, 8.785, 13.923], [0.373, 3.95, 12.949], [10.298, 5.017, 9.538], [6.342, 1.71, 7.436], [2.511, 9.424, 8.26], [1.383, 8.343, 5.75], [0.608, 9.334, 12.975], [2.467, 2.821, 7.197], [5.47, 8.047, 7.13], [5.261, 2.635, 6.62], [5.153, 9.461, 17.054], [9.355, 0.16, 6.386], [1.267, 4.969, 6.4], [10.402, 2.577, 6.311], [9.43, 6.233, 8.786], [3.481, 10.419, 5.601], [10.253, 1.352, 8.561], [1.805, 10.306, 9.358], [5.362, 6.584, 9.362], [2.72, 5.62, 6.08], [6.82, 0.548, 12.793], [9.3, 4.66, 10.752], [5.744, 1.716, 8.956], [5.501, 7.871, 11.75], [3.104, 2.692, 15.156], [7.583, 8.795, 5.801], [6.082, 9.27, 6.266], [6.177, 2.291, 10.386], [5.366, 8.573, 13.221], [9.053, 7.708, 9.356], [2.229, 6.995, 5.316], [0.027, 0.51, 11.026], [9.071, 9.065, 6.457], [2.196, 9.582, 5.031], [8.855, 3.63, 17.63], [1.453, 8.596, 7.356], [3.56, 4.339, 5.413], [7.578, 7.807, 10.028], [3.37, 10.364, 7.242], [10.132, 8.017, 10.562], [4.518, 7.212, 8.139], [3.714, 2.834, 6.1], [1.761, 2.306, 10.166], [6.847, 1.136, 11.306], [0.704, 0.394, 12.497], [7.807, 4.371, 11.223], [2.221, 0.858, 12.642], [0.841, 1.077, 9.74], [7.248, 3.436, 10.024], [3.457, 1.497, 5.17], [0.272, 9.783, 22.942], [3.776, 2.009, 23.151], [3.992, 2.13, 19.151], [2.078, 7.962, 15.664], [5.832, 8.225, 21.465], [7.275, 0.537, 24.531], [5.382, 0.076, 20.053], [7.271, 9.783, 22.944], [7.382, 1.429, 16.777], [5.073, 4.262, 17.6], [2.221, 2.672, 21.344], [5.523, 6.944, 24.962], [5.486, 3.833, 19.655], [3.774, 0.535, 24.53], [1.019, 3.501, 20.038], [7.052, 9.683, 20.726], [2.956, 4.994, 17.615], [2.023, 8.374, 23.427], [9.024, 3.127, 23.447], [9.022, 4.501, 24.916], [2.025, 1.687, 24.966], [8.668, 1.845, 18.556], [5.524, 8.374, 23.427], [0.011, 10.352, 20.779], [3.843, 1.317, 20.949], [5.554, 7.74, 17.919], [7.084, 6.599, 20.973], [3.447, 6.131, 21.038], [2.55, 8.835, 19.456], [7.273, 5.793, 24.541], [3.773, 5.794, 24.541], [2.1, 7.764, 21.299], [9.023, 6.943, 24.962], [5.522, 9.748, 24.894], [5.406, 5.525, 21.086], [2.021, 4.501, 24.916], [5.524, 3.126, 23.448], [1.432, 5.399, 20.78], [6.75, 2.311, 19.05], [0.453, 8.845, 19.62], [0.273, 5.793, 24.54], [5.291, 2.763, 21.366], [3.771, 4.534, 22.962], [0.274, 0.537, 24.53], [1.628, 3.463, 18.151], [2.648, 10.019, 17.884], [8.964, 6.102, 21.301], [0.272, 4.535, 22.96], [5.523, 4.502, 24.915], [7.274, 4.536, 22.961], [9.975, 6.052, 18.844], [0.274, 2.012, 23.151], [9.026, 9.746, 24.895], [2.022, 6.943, 24.96], [9.84, 0.582, 17.374], [3.774, 7.257, 23.145], [0.272, 7.257, 23.143], [9.024, 8.372, 23.427], [7.191, 5.139, 19.443], [9.446, 3.499, 20.109], [2.025, 3.126, 23.447], [9.024, 1.686, 24.969], [7.273, 7.256, 23.144], [7.275, 2.011, 23.152], [1.154, 10.462, 15.704], [3.549, 4.751, 19.583], [0.08, 6.941, 20.582], [5.526, 1.686, 24.969], [2.025, 9.748, 24.895], [6.646, 3.839, 15.407], [9.057, 8.695, 21.336], [3.769, 9.782, 22.942], [4.179, 6.516, 16.783], [7.057, 8.092, 19.365], [7.698, 3.737, 12.661], [0.383, 1.48, 19.514], [4.004, 2.582, 13.841], [5.715, 5.255, 16.198], [1.408, 5.614, 16.259], [3.493, 1.489, 16.229], [5.435, 10.207, 13.047], [2.999, 2.609, 11.81], [5.148, 5.584, 14.512], [8.833, 4.759, 18.947], [3.233, 9.688, 15.657], [6.746, 6.48, 16.909], [10.133, 9.774, 16.215], [8.035, 9.984, 12.831], [5.732, 3.851, 13.359], [5.332, 1.049, 17.861], [3.335, 4.164, 15.772], [1.072, 7.202, 16.892], [2.249, 10.465, 20.685], [8.732, 9.522, 15.231], [1.49, 1.316, 17.5], [8.585, 0.478, 20.188], [9.336, 3.018, 15.081], [10.426, 7.912, 12.282], [4.168, 7.546, 19.518], [10.16, 8.196, 16.995], [3.072, 6.281, 14.611], [9.022, 7.585, 13.269], [10.268, 1.359, 13.421], [7.719, 2.446, 15.397], [1.02, 6.618, 12.802]]}, "structure_after_r2SCAN": {"cell_angstrom": [10.5, 10.5, 30.0], "elements": "Si O O O O Si O Si O O O O O O O O Si O O O O Si Si O Si Si Si Si O O O O O O O O O Si O O O Si Si O O O Si O Si Si Si Si O O Si O O O O O O O Si Si O O Si Si O Si O O O O O O O Hf O O O O O O Hf Hf Hf Hf Hf Hf Hf O O Hf Hf Hf Hf Hf Hf Hf Hf Hf Hf O O O O O Hf O O O Hf O O Hf O O O O O O O O O O O O O Hf O O Hf O O O O O Hf O O O O O O O O O O Ge O O O Lu O Ge Lu O Ge O Lu Lu O Ge O O Lu O O Ge O O Lu O O Ge O", "tags": "000001100110010111111111100010001000000110111110011101001001010011111110221112121112121112222121111112212212211121221112221222122211222211122112111111111111111111111111111111111", "positions_angstrom": [[9.438, 1.567, 7.167], [3.667, 6.087, 7.326], [10.252, 8.343, 5.546], [7.912, 2.169, 7.32], [0.241, 3.894, 8.448], [1.183, 5.09, 12.121], [6.488, 8.189, 14.048], [0.986, 3.529, 7.075], [6.335, 0.138, 7.081], [6.786, 5.685, 11.35], [6.77, 1.616, 13.903], [3.45, 8.221, 8.85], [4.907, 9.695, 5.19], [1.333, 2.572, 14.936], [9.073, 8.654, 8.046], [1.715, 6.987, 18.268], [-0.019, 2.73, 13.996], [4.924, 2.968, 11.233], [1.071, 5.303, 10.504], [3.848, 8.254, 13.85], [2.705, 4.776, 12.565], [6.27, 7.002, 10.574], [7.98, 8.758, 13.809], [0.34, 3.86, 12.851], [10.278, 5.013, 9.52], [6.342, 1.71, 7.436], [2.511, 9.424, 8.26], [1.383, 8.343, 5.75], [0.518, 9.278, 12.974], [2.467, 2.821, 7.197], [5.47, 8.047, 7.13], [5.261, 2.635, 6.62], [4.974, 9.44, 16.83], [9.355, 0.16, 6.386], [1.267, 4.969, 6.4], [10.402, 2.577, 6.311], [9.43, 6.233, 8.786], [3.481, 10.419, 5.601], [10.253, 1.352, 8.561], [1.814, 10.301, 9.366], [5.363, 6.529, 9.323], [2.72, 5.62, 6.08], [6.716, 0.528, 12.684], [9.272, 4.635, 10.727], [5.695, 1.714, 8.924], [5.401, 7.863, 11.632], [2.985, 2.677, 15.051], [7.583, 8.795, 5.801], [6.082, 9.27, 6.266], [6.111, 2.336, 10.329], [5.222, 8.581, 13.084], [9.035, 7.705, 9.345], [2.229, 6.995, 5.316], [-0.027, 0.425, 10.988], [9.071, 9.065, 6.457], [2.196, 9.582, 5.031], [8.666, 3.581, 17.449], [1.453, 8.596, 7.356], [3.56, 4.339, 5.413], [7.552, 7.801, 9.995], [3.37, 10.364, 7.242], [10.1, 8.001, 10.558], [4.518, 7.212, 8.139], [3.714, 2.834, 6.1], [1.67, 2.295, 10.17], [6.781, 1.176, 11.229], [0.613, 0.331, 12.472], [7.771, 4.372, 11.187], [2.124, 0.818, 12.641], [0.806, 1.033, 9.739], [7.167, 3.495, 9.966], [3.457, 1.497, 5.17], [0.067, 9.703, 22.728], [3.571, 1.929, 22.936], [3.775, 2.098, 18.962], [1.932, 7.955, 15.544], [5.638, 8.171, 21.256], [7.07, 0.457, 24.316], [5.16, 0.02, 19.857], [7.065, 9.702, 22.729], [7.206, 1.391, 16.642], [4.904, 4.239, 17.445], [2.018, 2.636, 21.143], [5.317, 6.863, 24.747], [5.297, 3.8, 19.482], [3.569, 0.455, 24.315], [0.799, 3.486, 19.868], [6.845, 9.641, 20.51], [2.771, 4.979, 17.458], [1.818, 8.294, 23.212], [8.818, 3.047, 23.232], [8.816, 4.421, 24.701], [1.819, 1.607, 24.752], [8.457, 1.811, 18.414], [5.318, 8.293, 23.212], [-0.179, 10.318, 20.589], [3.627, 1.28, 20.744], [5.372, 7.731, 17.701], [6.896, 6.559, 20.761], [3.264, 6.118, 20.818], [2.361, 8.818, 19.258], [7.067, 5.713, 24.326], [3.567, 5.714, 24.326], [1.904, 7.739, 21.097], [8.817, 6.862, 24.747], [5.316, 9.668, 24.679], [5.214, 5.489, 20.906], [1.816, 4.421, 24.701], [5.319, 3.045, 23.233], [1.232, 5.382, 20.579], [6.542, 2.272, 18.89], [0.259, 8.837, 19.413], [0.067, 5.713, 24.325], [5.089, 2.7, 21.172], [3.566, 4.453, 22.747], [0.069, 0.457, 24.315], [1.428, 3.462, 17.999], [2.493, 10.028, 17.724], [8.778, 6.057, 21.068], [0.067, 4.455, 22.745], [5.318, 4.422, 24.7], [7.068, 4.455, 22.746], [9.771, 6.022, 18.622], [0.068, 1.932, 22.936], [8.821, 9.666, 24.68], [1.817, 6.863, 24.745], [9.652, 0.541, 17.252], [3.568, 7.177, 22.93], [0.067, 7.176, 22.928], [8.818, 8.292, 23.212], [6.99, 5.104, 19.245], [9.221, 3.479, 19.931], [1.82, 3.046, 23.232], [8.819, 1.605, 24.754], [7.068, 7.176, 22.929], [7.07, 1.931, 22.938], [0.959, 10.452, 15.57], [3.364, 4.716, 19.409], [-0.117, 6.919, 20.345], [5.321, 1.606, 24.754], [1.819, 9.668, 24.68], [6.521, 3.816, 15.288], [8.861, 8.63, 21.123], [3.563, 9.702, 22.727], [4.008, 6.495, 16.637], [6.861, 8.071, 19.16], [7.629, 3.698, 12.601], [0.187, 1.467, 19.353], [3.922, 2.568, 13.763], [5.582, 5.223, 16.066], [1.24, 5.589, 16.086], [3.364, 1.475, 16.111], [5.306, 10.211, 12.892], [2.912, 2.59, 11.781], [5.02, 5.583, 14.392], [8.633, 4.73, 18.743], [3.039, 9.699, 15.449], [6.6, 6.465, 16.755], [9.935, 9.765, 16.068], [7.892, 9.92, 12.675], [5.632, 3.878, 13.243], [5.119, 1.01, 17.677], [3.18, 4.158, 15.634], [0.871, 7.17, 16.708], [2.031, 10.429, 20.515], [8.518, 9.556, 15.1], [1.305, 1.313, 17.348], [8.383, 0.447, 20.032], [9.217, 2.987, 14.969], [10.322, 7.867, 12.278], [3.979, 7.527, 19.31], [9.947, 8.149, 16.768], [2.938, 6.275, 14.478], [8.883, 7.552, 13.212], [10.139, 1.3, 13.348], [7.594, 2.423, 15.284], [0.882, 6.551, 12.814]]}, "run_times": ["melt and quench of 2 cells with the learned potential PET-MAD, 64 runs (177 atoms): 4,263 to 6,006 s each on 4 vCPUs (AMD EPYC).", "r²SCAN relaxation, 127 runs (177 atoms): 154 to 1,325 s each on 16 vCPUs (AMD EPYC, Intel Xeon).", "HSE06 single point, 4 runs (177 atoms): 616 to 988 s each on 16 vCPUs (AMD EPYC, Intel Xeon).", "r²SCAN relaxation (177 atoms): 655 s on 16 vCPUs (Intel Xeon)."]}